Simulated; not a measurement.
{"fragment": "N", "formula": "N", "covered_by": "CH2CHCH2*, 3 in the cell, or 3.0 a nm²", "face": "Rh(111)", "about": "Part of a network of reactions for the thermal atomic layer deposition of Rh on itself. The slab was cut from the crystal at rev-vdW-DF2's lattice (a = 3.811 Å), and is 6.6 Å thick, with its lowest 50% of atoms held. In rev-vdW-DF2's tests of this slab with Cl, CO and an adatom, a finer k-mesh than the energies' moved an energy of adsorption by up to 0.01 eV (0.6%), a wider cell (where the site was the same) by 0.04 eV (2.1%), and more held layers by 0.06 eV (3.0%), where the percentages are of those energies' mean size. The clean slab has no moment in rev-vdW-DF2, but r²SCAN+rVV10 has a magnetic state that is 3 meV an atom lower, which isn't used.", "method": "Plane-wave PAW DFT in our DFT code. rev-vdW-DF2 made the structures and vibrations, from starts that learned potentials proposed, and r²SCAN+rVV10, optB88-vdW and RPBE are single points on those structures. optB88-vdW is close kin to rev-vdW-DF2, so their agreement shows little. RPBE has no dispersion, so it binds large fragments too weakly, to the slab and to each other. A star marks what is adsorbed. Energies are electronic, with no zero-point energy unless they say so. PET-MAD ran with D3 dispersion. The slab is Rh64, with its lowest 32 atoms held, in a cell of 1.01 nm² by 22.5 Å, with a dipole correction. Its k-mesh is 2×2 shifted for structures and 3×3 shifted for energies, which are extrapolated from a Gaussian smearing of 0.2 eV. Each energy had a search for lower electronic states. rev-vdW-DF2's also tested for a magnet, and the other methods have spin only where it found one. In a bond or a structure the slab's atoms are marked (s) and the layer's (l), and z is from the slab's highest atom under the layer alone. Atoms count as bonded within 1.22 times the sum of their covalent radii plus 0.1 Å, and hollows of different stacking aren't told apart. Wavenumbers are with the slab held still, so by the reduced mass the stretch of a bond to one of its atoms is too low, by up to about half where that atom is much the lighter. The layer is held still too, so the stretch of a heavy atom's bond to one of its light atoms can be several times too low. The layer's copies are spectators, and whatever the equation names is added to them. Every structure has that same count, which stay whole on the slab but are arranged anew, and its energy is taken against the layer alone, as its own search arranged it, which needn't be the lowest way. What is added can squeeze the spectators into the rest of a small cell, which can cost more than on a wide face at this coverage. Only a metal atom that is added, bare or in a complex, may bond to spectators, and not if one of its ligands is their like. Any other bond to one counts as another species, and so as another step. Whether such a layer would form, or last at a process's temperature, isn't tested here.", "the_layer_alone_in_rev-vdW-DF2": {"copies_by_their_bonds": {"C to 1 Rh (×3)": 3}}, "known_errors": ["Against 9 binding energies of H, O and small molecules on Ru, Rh and Ir, derived from measurements, the mean absolute error was 0.33 eV (29% of the mean size) in rev-vdW-DF2, 0.49 (43%) in r²SCAN+rVV10, 0.33 (29%) in optB88-vdW and 0.29 (25%) in RPBE. In rev-vdW-DF2, all of them were too strong. RPBE's error is mostly that of NH₃ and two alkanes, which it binds too weakly or not at all. In rev-vdW-DF2, 7 differences between them of over 0.2 eV (0.61 on average) were 25% off, and 100% had the right sign. So rev-vdW-DF2 missed our pass mark (0.2 eV and 25%, with differences under 50% off and 85% right in sign). Trends between faces are barely tested. No measured case had a halogen, a precursor or a large ligand, or was on Mo or a compound.", "That check is of clean faces. Among spectators only two values were checked, water's binding among O on Ru and CO's barrier to burning among O on Rh (with 0.44 of a layer, against the measured 0.5), and the mean absolute error was 0.18 eV (20% of the mean size) in rev-vdW-DF2, 0.33 (37%) in r²SCAN+rVV10, 0.18 (21%) in optB88-vdW and 0.27 (30%) in RPBE. These are too few for a pass.", "A lower arrangement may exist. A fragment that is no step's reactant has seldom had such a start.", "Of 161 random states and tops on covered faces, a search twice as long from another seed found one lower by over 0.1 eV for 29 (18%), by 1.12 eV at most, and only a higher one for 25. It found one for 1 of the 2 that had none.", "In 14 random cases with no spin in the narrower cells, VASP's r²SCAN+rVV10 gave the saddles' heights over their two ends within 0.008 eV of this program's on average (1.0% of their mean size), and 0.04 eV at worst."], "search": "The learned potential PET-MAD relaxed 72 starts, and then 32 changes to the lowest. Some were set aside, as a spectator broke up (9 starts); it bonded to a spectator (4 starts). Another learned potential relaxed the lowest again. DFT relaxed 4 of the proposed structures.", "reaction": "NH3(g) → N* + 1.5 H2(g)", "its_energy_eV": {"covered": {"rev-vdW-DF2": 0.39, "r²SCAN+rVV10": 0.39, "optB88-vdW": 0.4, "RPBE": 0.98, "range": "0.59 eV, 109% of their mean size (0.01 eV without RPBE)", "signs": "agree"}, "clean": {"rev-vdW-DF2": 0.35, "r²SCAN+rVV10": 0.34, "optB88-vdW": 0.36, "RPBE": 0.77}}, "rise_from_the_clean_face_eV": {"rev-vdW-DF2": 0.04, "r²SCAN+rVV10": 0.04, "optB88-vdW": 0.04, "RPBE": 0.21, "range": "0.17 eV, of values near zero (0.00 eV without RPBE)", "signs": "agree"}, "in_rev-vdW-DF2": {"bonded": "N to 3 Rh", "bonded_on_the_clean_face": "N to 3 Rh", "bonds_to_the_slab_Å": {"N1–Rh(s)": [1.9, 1.9, 1.9]}, "bader_charge_e": -0.71, "work_function_eV": {"the_layer_alone": 4.13, "with_it": 4.26}, "wavenumbers_cm-1": "456 466 522", "to_the_nearest_spectators_Å": ["N1–H(l) 3.37", "N1–H(l) 3.44", "N1–H(l) 3.76"], "structure_Å": "N1 0.00 0.00 0.88; Rh(s) -1.40 -0.79 -0.12; Rh(s) 1.39 -0.80 -0.13; Rh(s) -0.01 1.60 -0.14; H(l) 2.05 2.34 2.18; H(l) 2.97 -0.59 2.51; H(l) 2.26 -2.57 2.44"}, "run_times": ["a search for a fragment's layers with the learned potential PET-MAD (136 atoms): 3,012 s on 16 vCPUs (AMD EPYC).", "anneals by molecular dynamics, and relaxations with a learned potential, and not DFT (88 atoms): 107 s on one shared H100.", "relaxations with a learned potential, and not DFT, 2 runs (88 to 89 atoms): 1 to 2 s each on one shared H100.", "rev-vdW-DF2 relaxation of a slab in our DFT code, 9 runs (88 to 89 atoms): 73 to 269 s each on 16 vCPUs (AMD EPYC, Intel Xeon).", "rev-vdW-DF2 single point on a slab in our DFT code, with a search for lower electronic states, 4 runs (88 to 89 atoms): 24 to 561 s each on 16 vCPUs (AMD EPYC, Intel Xeon).", "a search for a fragment's poses with the learned potential PET-MAD (65 atoms): 45 s on 16 vCPUs (AMD EPYC).", "a search for a fragment's poses among spectators with the learned potential PET-MAD (89 atoms): 427 s on 16 vCPUs (Intel Xeon).", "r²SCAN+rVV10 single point on a slab in our DFT code, with a search for lower electronic states, 2 runs (88 to 89 atoms): 127 to 162 s each on 16 vCPUs (AMD EPYC).", "optB88-vdW single point on a slab in our DFT code, with a search for lower electronic states, 2 runs (88 to 89 atoms): 59 to 74 s each on 16 vCPUs (AMD EPYC, Intel Xeon).", "RPBE single point on a slab in our DFT code, with a search for lower electronic states, 2 runs (88 to 89 atoms): 41 to 81 s each on 16 vCPUs (AMD EPYC, Intel Xeon).", "rev-vdW-DF2 force constants of an adsorbate by finite differences in our DFT code (89 atoms): 175 s on 16 vCPUs (Intel Xeon)."]}